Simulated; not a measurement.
{"formula": "Sr6CeO8", "space_group": "Fm-3m", "property": "effective masses", "method": {"name": "r²SCAN without spin–orbit coupling or phonons, as the bare bands' conductivity masses, averaged over each edge's carriers at 300 K", "program": "The DFT code and BoltzTraP2 26.3.1"}, "notes": ["The distance to the next band is the least at one k-point, among the states within 0.1 eV of the edge.", "A density-of-states mass gives the effective density of states at 300 K, and can lie under the conductivity mass where a band isn't parabolic.", "Values are capped at 50 mₑ. A heavier mass is only rough, and the interpolation's noise can make it far too light.", "The remaining notes are on the crystal's structure and ground state.", "The gap in r²SCAN is typically 20 to 30% too narrow, by our tests."], "caution": "Some of these results are doubtful; see the notes after them.", "values": {"electron_mass_mₑ": "over 50", "electron_density_of_states_mass_mₑ": 31, "effective_density_of_conduction_states_at_300_K_per_cm3": 4.3e+21, "conduction_bottom_at": "X", "distance_to_the_next_conduction_band_eV": 0.35, "hole_mass_mₑ": 5.4, "hole_density_of_states_mass_mₑ": 22, "effective_density_of_valence_states_at_300_K_per_cm3": 2.7e+21, "valence_top_at": "Γ", "distance_to_the_next_valence_band_eV": 0.0}, "structure": {"cell": {"a": 10.28}, "sites": [["Sr", "24d", 0, 0.25, 0.25], ["Ce", "4a", 0, 0, 0], ["O", "8c", 0.25, 0.25, 0.25], ["O", "24e", 0.22, 0, 0]], "relaxed_in": "r²SCAN", "starting_structure": "a calculated one from the Alexandria database"}, "ground_state": {"method": "r²SCAN", "program": "dft", "energy_above_hull_meV_per_atom": 37, "magnetic_order": "none"}, "notes_on_the_results": {"notes": ["Electrons, whose edge lies at X: 160 mₑ in all directions. Their density-of-states mass, with all bands and valleys, is 30.9 mₑ. At the edge's own wavevector, the next band lies 0.35 eV higher. Among the states within 0.1 eV of the edge, that vertical distance is no smaller.", "Three bands meet at the valence top, to within 5 meV.", "The conduction band may be cerium's 4f, which r²SCAN misplaces."], "on_the_method": {"known_error": "We have no test on bands as narrow as its electrons' and holes', whose masses depend strongly on the functional, and whose real carriers often hop as small polarons."}}, "run_times": {"this_property": ["r²SCAN single point with band energies, 2 runs (15 atoms, 4×4×4 k-mesh): 13 s (bands at 16 k-points) and 16 s (bands at 1 k-point) on 4 vCPUs (Intel Xeon).", "r²SCAN single point with band energies, 4 runs (15 atoms, 4×4×4 k-mesh): from 7 s (bands at 96 k-points) to 14 s (bands at 320 k-points) on 16 vCPUs (AMD EPYC), summing to 42 s.", "BoltzTraP2, band interpolation and Boltzmann transport (15 atoms, 13 bands, 228 irreducible k-points): 8 s on 4 vCPUs (Intel Xeon).", "Together these used 14 vCPU-minutes."]}}